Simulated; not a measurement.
{"formula": "Y2PtGe6", "space_group": "Amm2", "property": "Bader charges", "method": {"name": "r²SCAN, with Bader's analysis of the density", "program": "our DFT code", "known_error": "In our tests on over 100 crystals, our DFT code's and VASP's mean charges of an element differed by 0.01 e in the median, and by about 0.3 e at most, in perchlorates, where our DFT code's match a calculation with all the electrons."}, "notes": ["Sites are numbered by element in the order of the structure's list, and are given only where an element's atoms differ by 0.05 e or more.", "A Bader charge is not an oxidation state: in a salt it's usually smaller, and in an alloy it also counts how the atoms share the space.", "Our own script averages the atoms' charges, and gives any maximum of the density on a bond between two like atoms of a non-metal or metalloid to those atoms.", "Electrons between the atoms, as in an electride, count as an atom's unless the density has a maximum there.", "The values leave out spin–orbit coupling."], "caution": "The crystal's structure or ground state is in some doubt; see the notes after the results.", "values": {"mean_charges_e": {"Y": 1.69, "Pt": -1.42, "Ge": -0.33}, "charges_of_unlike_sites_e": {"Y1": 1.76, "Y2": 1.62, "Ge1": 0.11, "Ge2": -0.29, "Ge3": 0.16, "Ge4": -0.3, "Ge5": -0.74, "Ge6": -0.92}, "mean_basin_volumes_Å3": {"Y": 15.7, "Pt": 23.1, "Ge": 21.1}}, "structure": {"cell": {"a": 4.097, "b": 4.036, "c": 21.906}, "sites": [["Y", "2a", 0, 0, 0], ["Y", "2a", 0, 0, 0.3367], ["Pt", "2b", 0.5, 0, 0.5574], ["Ge", "2a", 0, 0, 0.622], ["Ge", "2a", 0, 0, 0.7346], ["Ge", "2b", 0.5, 0, 0.1231], ["Ge", "2b", 0.5, 0, 0.236], ["Ge", "2b", 0.5, 0, 0.4472], ["Ge", "2b", 0.5, 0, 0.8779]], "relaxed_in": "r²SCAN", "starting_structure": "a calculated one from the Alexandria database"}, "ground_state": {"method": "r²SCAN", "program": "our DFT code", "energy_above_hull_meV_per_atom": 94, "magnetic_order": "none"}, "notes_on_the_results": {"notes": ["The remaining notes are on the crystal's structure and ground state.", "The crystal lies 94 meV per atom above another structure of this formula, one built by analogy with a form of Dy₂PdGe₆, in space group Cmce."]}, "run_times": {"this_property": ["Our DFT code, r²SCAN single point with Bader charges (9 atoms, 560 k-points): 95 s on 4 vCPUs (Intel Xeon)."]}}